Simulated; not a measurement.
{"formula": "Mo3SCl7", "space_group": "Cm", "property": "refractive index and optical absorption", "method": {"name": "r²SCAN+U+rVV10 by independent particles, moved to HSE06's gap, without excitons, local fields, phonons or spin–orbit coupling", "program": "dft", "known_error": "We have no test on magnets, and in our tests on 54 other crystals with direct gaps over 1.2 eV, it missed the refractive index measured below the gap by 3% on average."}, "notes": ["In a magnet one shift for all transitions is crude, and those within an ion's own shell, which colour many such crystals, are missing. Its magnetic order, with its orbitals, has less symmetry than the given structure, and so adds to any difference between polarisations. Domains, or warmth, would average that part out. Local fields would lower the index and the absorption most for light polarised perpendicular to its layers. In our tests on four layered semiconductors, that index less the one within the layers was 0.2 to 0.6 too high, so a large birefringence may be half the real one, and a small one many times too small or of the wrong sign.", "The onsets share the error of HSE06's gap. In our one test on a magnet of a 4d or 5d metal HSE06's gap was about 2 eV wider than the measured one, and in 44 magnetic insulators of 3d metals it missed by 0.7 eV on average.", "The remaining notes are on the crystal's structure and ground state.", "r²SCAN+U+rVV10 can choose the wrong magnetic order, or give one to a crystal that really has none."], "caution": "The crystal's structure or ground state is in some doubt; see the notes after the results.", "structure": {"cell": {"a": 12.381, "b": 7.234, "c": 8.518, "beta": 137.02}, "sites": [["Mo", "2a", 0, 0, 0], ["Mo", "4b", 0.2388, 0.2477, -0.0017], ["S", "2a", 0.0416, 0, 0.7588], ["Cl", "2a", 0.4397, 0, 0.2367], ["Cl", "2a", 0.5423, 0, 0.765], ["Cl", "2a", 0.9559, 0, 0.2542], ["Cl", "4b", 0.2024, 0.2441, 0.2476], ["Cl", "4b", 0.2901, 0.2601, 0.7658]], "relaxed_in": "r²SCAN+U+rVV10 (U = 2.7 eV on Mo)", "starting_structure": "a calculated one from the Alexandria database"}, "values": {"refractive_index_at_long_wavelengths": 2.18, "electronic_permittivity": 4.73, "refractive_index_at_589_nm": 2.29, "refractive_index_at_589_nm_by_polarisation": {"perpendicular to the ab plane": 2.19, "at 12° from a": 2.33, "at 12° from b": 2.34}, "birefringence_at_long_wavelengths": 0.125, "birefringence_at_589_nm": 0.159, "abbe_number": 13, "onset_of_direct_absorption_at_1_per_μm_eV": 2.99, "onset_above_band_gap_eV": 0.1, "onset_of_direct_absorption_at_10_per_μm_eV": 3.63, "direct_absorption_at_589_nm_per_μm": 0, "efficiency_of_an_ideal_solar_cell_0.5_μm_thick_by_direct_absorption_percent": 4.5}, "ground_state": {"method": "r²SCAN+U+rVV10", "program": "dft", "energy_above_hull_meV_per_atom": 16, "magnetic_order": "antiferromagnetic"}, "notes_on_the_results": {"notes": ["Every transition is moved down by 0.19 eV, which makes the least direct gap 2.91 eV, as in HSE06. That is also its band gap, to within 0.02 eV.", "The transition across r²SCAN+U+rVV10's least direct gap is weak: its Kane energy 2|p|²/m is 0.13 eV, as a mean over polarisations. The first transition at that point whose mean Kane energy is 1 eV or more lies 1.68 eV higher.", "Some polarisation reaches 1 per μm at 2.92 eV, and at 3.21 eV all of them do, a spread of 0.29 eV. The first polarisation lies at 7° from c and the last at 35° from b, 73° apart.", "Up to 10 eV, the mean ε₂, smoothed by 0.1 eV, has peaks of 5.6 at 5.2 eV and 5.3 at 6.1 eV.", "Sunlight (AM1.5G) offers 2.5 mA/cm² above the band gap of 2.89 eV, of which a film 500 nm thick on a mirror, with no reflection at its front, absorbs 1.9. With only the radiative loss of a perfect absorber with that gap, a film's efficiency would be 4.5%.", "The remaining notes are on the crystal's structure and ground state.", "The crystal's relaxation moved far from the starting structure.", "In rougher runs, whose k-points may differ, another magnetic order lies only 2.9 meV per Mo above the one that is given, and has a gap in r²SCAN+U+rVV10 that is about 0.4 eV narrower.", "In its magnetic order, a distortion strains the crystal by up to 0.4% and shifts atoms by up to 0.02 Å, which is averaged out in the structure that is given.", "A U works against bonds between atoms of Mo or W, and favours moments in their place. In this crystal, atoms of Mo or W have moments, and their polyhedra share edges or faces. Not all such neighbours really bond. But if these do, their moments, their couplings and the gap may be false, and a form with shorter bonds may be more stable.", "The gap in r²SCAN+U+rVV10 may be too narrow, but a U on Mo or W can also open a gap in a crystal that is really a metal."]}, "run_times": {"this_property": ["HSE06 single point with band energies (22 atoms, 12 k-points, bands at 7 k-points, spin-polarised): 2.1 min on 16 vCPUs (Intel Xeon).", "PBEsol+U single point (22 atoms, 6 k-points, spin-polarised): 11 s on 4 vCPUs (Intel Xeon).", "HSE06 single point (22 atoms, 12 k-points, spin-polarised): 17 s on 16 vCPUs (AMD EPYC).", "r²SCAN+U+rVV10 single point with independent-particle optics (22 atoms, 90 k-points, 223 bands, k·p interpolation between the k-points, spin-polarised): 7.1 min on 16 vCPUs (Intel Xeon).", "r²SCAN+U+rVV10 single point with independent-particle optics (22 atoms, 90 k-points, 1 k-point for the optics, 73 empty bands, spin-polarised): 2.9 min on 16 vCPUs (Intel Xeon).", "Together these used 3.3 vCPU-hours."]}}